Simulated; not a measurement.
{"formula": "CuAlTe2", "space_group": "I-42d", "property": "point defect", "of": {"defect": "F on Te's site"}, "method": {"name": "r²SCAN+rVV10 supercell at one k-point, searched from several starting structures in PBEsol, corrected for its size, and set against HSE06's band edges", "program": "VASP 6.6.1, with our DFT code for the band edges and the permittivity, and pydefect 0.10.1 for the correction", "known_error": "Twenty donors' levels were 0.15 eV from measured ones on average, but the seven deeper than 0.1 eV were 0.4 off and the worst 1.4; formation energies were 0.5 eV off for Schottky and Frenkel pairs, nearly all in halides, and a like calculation of neutral oxygen vacancies was 0.8 eV off."}, "notes": ["Charges from +1 to −3 were calculated, in a supercell of 48 atoms whose images lie 11.2 Å apart. There, at one mean-value k-point, away from Γ, VASP relaxed 17 defect structures with PBEsol, and then, with r²SCAN+rVV10, the best at each charge that the defect held. A relaxation stops, often at its first step in the second functional, once it is predicted to gain under 4 meV more in the first or 8 meV in the second, and that gain is counted. One that runs out of steps may have up to 50 meV left. The size correction (after Kumagai and Oba) uses a static permittivity of 9.9 to 10.3 by axis.", "F₂ is taken as no richer than at 1000 K and 1 bar, and all else is at 0 K.", "The remaining notes are on the crystal's structure and ground state.", "r²SCAN+rVV10 puts Cu's and Ag's filled d levels too high, so such a compound's gap is typically 0.6 to 1.1 eV too narrow, and can close.", "With spin–orbit coupling a gap in r²SCAN+rVV10 is usually too narrow, so it needn't be nearer the real one than the gap without."], "caution": "Some of these results are doubtful; see the notes after them.", "structure": {"cell": {"a": 6.014, "c": 11.955}, "sites": [["Cu", "4a", 0, 0, 0], ["Al", "4b", 0, 0, 0.5], ["Te", "8d", 0.2408, 0.25, 0.125]], "relaxed_in": "r²SCAN+rVV10", "starting_structure": "a calculated one from the Materials Project"}, "values": {"host_band_gap_eV": 2.26, "stable_charges": [1, -1, -2, -3], "transition_levels": [{"charges": "+1/-1", "above_valence_band_eV": 1.1, "below_conduction_band_eV": 1.16}, {"charges": "-1/-2", "above_valence_band_eV": 1.91, "below_conduction_band_eV": 0.35}, {"charges": "-2/-3", "above_valence_band_eV": 2.12, "below_conduction_band_eV": 0.15}], "formation_energy_with_fermi_level_at_valence_band_top_eV": {"+1": 1.93, "0": 3.16, "-1": 4.12, "-2": 6.03, "-3": 8.14}, "formation_energy_with_fermi_level_in_mid_gap_eV": 2.99, "growth_for_these_energies": {"favours_the_defect": "most", "chemical_potentials_from_elements_at_0_K_eV": {"F": -4.99, "Te": -0.45}, "in_equilibrium_with": ["solid Cu₃Al from the Materials Project", "solid AlF₃ from the Materials Project"]}, "unpaired_electrons": {"+1": 0, "-1": 0, "-2": 1, "-3": 0}, "capture_of_a_carrier": {"charge_before": 0, "captures": "hole", "zero_phonon_line_eV": 1.23, "relaxation_energy_eV": 0.54, "mean_phonon_energy_meV": 21, "huang_rhys_factor": 25.8, "classical_barrier_to_nonradiative_capture_eV": 0.22, "emission_peak_if_radiative_eV": 0.69, "emission_width_at_300_K_eV": 0.4}}, "ground_state": {"method": "r²SCAN+rVV10", "program": "our DFT code", "energy_above_hull_meV_per_atom": 0, "magnetic_order": "none"}, "notes_on_the_results": {"notes": ["Aligned by the mean electrostatic potential, HSE06's valence-band top lies 0.48 eV below r²SCAN+rVV10's, and its conduction-band bottom 0.07 eV above r²SCAN+rVV10's, whose gap is 1.71 eV with the supercell's settings. These values leave out spin–orbit coupling, which narrows the ground state's gap by 0.16 eV. Unless it is said below, a deep level stays put while those edges move, so its depth changes by that edge's shift.", "The level (+1/−1) takes more than one electron at once (negative U), and there the charge 0 lies 0.14 eV higher.", "At a charge of +1, it has 2 Al at 1.89 Å, where Te had 2 Cu at 2.57 Å and 2 Al at 2.63 Å, and lies 1.2 Å off the site. At a charge of −1, it has 1 Al at 1.72 Å and 1 Cu at 2.31 Å, where Te had 2 Cu at 2.57 Å and 2 Al at 2.63 Å, and lies 1.3 Å off the site, and one Al atom has moved 1.0 Å towards the defect's site. At a charge of −2, with one unpaired electron and 52% of the atoms' spin on one Cu and two Al, it has 1 Al at 1.73 Å and 1 Cu at 2.48 Å, where Te had 2 Cu at 2.57 Å and 2 Al at 2.63 Å, and lies 1.6 Å off the site, and one Al atom has moved 1.3 Å towards the defect's site. At a charge of −3, it has 1 Al at 1.74 Å and 1 Cu at 2.44 Å, where Te had 2 Cu at 2.57 Å and 2 Al at 2.63 Å, and lies 1.6 Å off the site, and one Al atom has moved 1.6 Å towards the defect's site.", "At a charge of 0 the defect can capture a hole from the valence-band top, which frees 1.23 eV. The atoms then move, by 5.8 amu^½ Å in mass-weighted distance, and give 0.54 eV to phonons, so the emission peaks at 0.69 eV. By the forces that set off that motion, the phonons' mean energy is 21 meV, and so the Huang–Rhys factor is 26. That makes the band 0.25 eV wide at half its height in the cold, and 0.40 eV at 300 K. The two states' parabolas cross 0.22 eV up, which is the classical barrier to capture without light. Any error in HSE06's gap passes into these energies. This capture is at the level (+1/0), 1.23 eV above the valence-band top and 1.03 eV below the conduction-band bottom. That isn't among the levels above, since the state at a charge of 0 misses being stable by 0.14 eV where it comes nearest. In that state, with one unpaired electron and 55% of the atoms' spin on one Al and one Te, it has 2 Al at 1.79 to 1.98 Å, where Te had 2 Cu at 2.57 Å and 2 Al at 2.63 Å, and lies 1.2 Å off the site. Stiff modes rule the phonons' mean energy, so the Huang–Rhys factor is a lower bound. In our tests in GaN, this method's emission peaks were 0.15 to 0.9 eV too low.", "That near the conduction-band bottom, and at so high a charge, (−2/−3) may not lie in the gap at all, given the error of the correction for the cell's size.", "The size correction reaches 2.1 eV, so the energy at a charge of −3 is less sure. The charge −2 is stable by only 0.10 eV, which is within this method's error, so it may not be stable at all. Only the nearest neighbours are listed, so longer bonds may be left out."]}, "run_times": {"this_property": ["Our DFT code, r²SCAN single point, 2 runs (8 atoms): 8 s (75 k-points) and 12 s (200 k-points) on 4 vCPUs (AMD EPYC).", "Our DFT code, r²SCAN single point with band energies, 3 runs (8 atoms): from 6 s (5×5×5 k-mesh, bands at 4 k-points) to 10 s (75 k-points, bands at 49 k-points) on 4 vCPUs (AMD EPYC), summing to 23 s.", "Our DFT code, HSE06 single point with band energies (8 atoms, 75 k-points, bands at 4 k-points): 73 s on 16 vCPUs (AMD EPYC).", "Our DFT code, r²SCAN DFPT Γ-point phonons, permittivity and Born charges with their ground state (8 atoms, 75 k-points, 7×7×7 k-mesh for the density and further k-points of its own for the field's response): 46 s on 16 vCPUs (AMD EPYC).", "pydefect, finite-size charge corrections, 20 runs: 2 to 3 s each on 4 vCPUs, summing to 43 s.", "Its runs, timed or not, include those on the perfect crystal, and any on an element, but not those behind its hull of competing phases."]}}